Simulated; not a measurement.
{"formula": "Ti6CoIn2", "space_group": "P-62m", "property": "magnetic moments under pressure", "method": {"name": "r²SCAN, from cells of slightly less and more volume with the shape and atoms relaxed, at 0 K", "program": "dft", "known_error": "In our tests of r²SCAN on three strongly magnetic metals, the net moment's fall with pressure was within 12% of the measured one in two of them, but three times too small in YFe₂, and in 29 crystals whose d ln m/d ln V was 1 or more, another meta-GGA found no magnetic order in half, and typically differed by a factor of two in the rest."}, "notes": ["The remaining notes are on the crystal's structure and ground state.", "r²SCAN puts the magnetic metals Cr, Fe and Co too low in energy beside many of their compounds, so one that has been made can seem unstable, most of all where that element is among its competing phases.", "r²SCAN can give a metal moments that are too large, or that the real one lacks, and can choose the wrong order."], "caution": "The crystal's structure or ground state is in some doubt; see the notes after the results.", "values": {"log_moment_slope_with_log_volume": 3.2, "hydrostatic_bulk_modulus_GPa": 108}, "structure": {"cell": {"a": 7.627, "c": 3.15}, "sites": [["Ti", "3f", 0.3749, 0, 0], ["Ti", "3g", 0.7602, 0, 0.5], ["Co", "1a", 0, 0, 0], ["In", "2d", "1/3", "2/3", 0.5]], "relaxed_in": "r²SCAN", "starting_structure": "a calculated one from the Alexandria database"}, "ground_state": {"method": "r²SCAN", "program": "dft", "energy_above_hull_meV_per_atom": 57, "magnetic_order": "antiferromagnetic"}, "notes_on_the_results": {"notes": ["With 2% less and more volume (steps of 0.02 in ln V), and the shape and atoms relaxed, in the same magnetic order, the pressure changes by +2.27 and −2.05 GPa, which is a bulk modulus of 108 GPa. Each 1% of volume changes a by 0.31% and c by 0.37%.", "The integral of the spin density's size, which is 0.47 μB per atom, changes by −6.40% when squeezed and by +6.41% when stretched, so d ln m/d ln V is 3.20.", "The remaining notes are on the crystal's structure and ground state.", "In its magnetic order, a distortion strains the crystal by up to 0.2%, which is averaged out in the structure that is given."]}, "run_times": {"this_property": ["r²SCAN relaxation in a fixed cell, 6 runs (18 atoms, 300 k-points, spin-polarised): from 4.0 min (2 steps) to 11 min (5 steps) on 16 vCPUs (Intel Xeon), summing to 35 min."]}}